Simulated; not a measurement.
{"formula": "K2FeF6", "space_group": "C2/m", "property": "magnetic ground state among collinear orders", "method": {"name": "r²SCAN+U (U = 2.5 eV on Fe)", "program": "dft", "known_error": "On oxides and halides with a U in our tests, it told rightly whether a magnet has a net moment or is an antiferromagnet in 158 of 184, missed measured ordered moments by 0.3 μB on average, and gave an order to 10 of 11 that really have none. Its competing phases and elements may have used any of our builds. Put on one zero, their energies agreed within 0.13 meV per atom in nine of ten, but about one magnetic run in fifty ended in another state."}, "notes": ["The moments are spins alone, and a site's is that within a sphere whose radius is about 0.4 of its atom's shortest bond.", "A label such as F1 counts that element's sites, in the structure's order.", "In our tests on five chlorides and bromides, the gap in r²SCAN with a U was up to 1.5 eV too narrow. We have tested no fluoride, whose gap may be several eV too narrow.", "With a U, an order of the d orbitals can distort a crystal far more than it really does."], "caution": "Some of these results are doubtful; see the notes after them.", "values": {"magnetic_order": "ferromagnetic", "kind_of_order_is_decided_in_this_method": false, "net_moment_μB_per_formula_unit": 4.0, "magnetisation_T": 0.37, "site_moments_μB": {"Fe": 3.29, "F1": 0.14}, "list_of_orders_from_another_structure_or_filling": [{"order": "spins opposed in all of the Fe–Fe pairs at 4.60 Å, none at 5.51 Å and none at 5.70 Å", "energy_meV_per_magnetic_atom": -0.2}, {"order": "parallel spins", "energy_meV_per_magnetic_atom": 0}, {"order": "spins opposed in all of the Fe–Fe pairs at 4.60 Å, all at 5.51 Å and half at 5.70 Å", "energy_meV_per_magnetic_atom": 0.5}, {"order": "spins opposed in none of the Fe–Fe pairs at 4.60 Å, all at 5.51 Å and half at 5.70 Å", "energy_meV_per_magnetic_atom": 0.9}]}, "structure": {"cell": {"a": 9.987, "b": 5.513, "c": 4.602, "beta": 90.46}, "sites": [["K", "4i", 0.3256, 0, 0.7109], ["Fe", "2a", 0, 0, 0], ["F", "4i", 0.1676, 0, 0.2184], ["F", "8j", 0.0696, 0.2334, 0.7751]], "relaxed_in": "r²SCAN+U (U = 2.5 eV on Fe)", "starting_structure": "a calculated one, made by putting other elements into a structure from the Materials Project or the Crystallography Open Database and relaxing it with the learned potential PET-OMat"}, "ground_state": {"method": "r²SCAN+U", "program": "dft", "energy_above_hull_meV_per_atom": 0}, "notes_on_the_results": {"notes": ["By their coarse meshes of k-points, the list's energies can be several meV off.", "The runs in the list of orders had another structure, spin state or filling of the orbitals than the ground state, so their energies don't measure the coupling of its spins.", "The crystal's relaxation began in space group P-3m1 with 9 atoms in the primitive cell, and didn't keep that symmetry.", "The magnetic order is undecided, since the lowest states are too close to rank with confidence. One of them has opposed spins and no net moment, and the values are for another.", "No state is clearly lower than this one, of those found from 17 collinear starts. The list's distances and energies, per Fe, are from rougher runs with fewer k-points, on one structure close to the final one. With the two compared states relaxed and with the full k-points, the best other state lies 0.2 meV per Fe lower. That is so slight that parallel spins are shown by convention. In the rougher runs, an opposed order at +0.5 meV per Fe has a gap in r²SCAN+U that is 0.19 eV wider than parallel spins'. The list leaves out further states, from +2.8 up.", "The starting structure's symmetry leaves electrons in a partly filled degenerate level, so strains that split it were tried too, and led to this state.", "Parallel spins gain 124 meV per Fe on leaving the crystal's symmetry, under which the electrons share a degenerate level's orbitals equally. That comes from filling some of those orbitals rather than others, together with the distortion, and mostly from the filling if the atoms hardly move.", "The electrons with a U may settle in several states, and this is the lowest that a search found in this cell. The orbitals with a U have less symmetry than the starting structure, and the atoms were free to follow."]}}